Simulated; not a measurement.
{"formula": "C15H16N2O3", "space_group": "P-1", "property": "Bader charges", "method": {"name": "r²SCAN+rVV10, with Bader's analysis of the density", "program": "our DFT code", "known_error": "In our tests on over 100 crystals, our DFT code's and VASP's mean charges of an element differed by 0.01 e in the median, and by about 0.3 e at most, in perchlorates, where our DFT code's match a calculation with all the electrons."}, "notes": ["Sites are numbered by element in the order of the structure's list, and are given only where an element's atoms differ by 0.05 e or more.", "A Bader charge is not an oxidation state: in a salt it's usually smaller, and in an alloy it also counts how the atoms share the space.", "Our own script averages the atoms' charges, and gives any maximum of the density on a bond between two like atoms of a non-metal or metalloid to those atoms.", "The remaining notes are on the crystal's structure and ground state.", "In a crystal of molecules, the gap in r²SCAN+rVV10 was typically 35 to 45% narrower than by G₀W₀ in our tests."], "structure": {"cell": {"a": 7.366, "b": 8.627, "c": 11.624, "alpha": 65.99, "beta": 81.75, "gamma": 75.53}, "sites": [["C", "2i", 0.0108, 0.3338, 0.1576], ["C", "2i", 0.0441, 0.5186, 0.8132], ["C", "2i", 0.081, 0.5264, 0.2403], ["C", "2i", 0.1156, 0.7094, 0.9071], ["C", "2i", 0.1648, 0.6682, 0.4982], ["C", "2i", 0.1912, 0.2305, 0.1854], ["C", "2i", 0.2604, 0.424, 0.2666], ["C", "2i", 0.2441, 0.1206, 0.6917], ["C", "2i", 0.3146, 0.275, 0.2403], ["C", "2i", 0.3237, 0.1413, 0.7848], ["C", "2i", 0.3375, 0.1512, 0.5747], ["C", "2i", 0.4192, 0.7992, 0.1304], ["C", "2i", 0.4111, 0.7787, 0.356], ["C", "2i", 0.4914, 0.7974, 0.4501], ["C", "2i", 0.5041, 0.8103, 0.2366], ["H", "2i", 0.0403, 0.6431, 0.2599], ["H", "2i", 0.0693, 0.0752, 0.0832], ["H", "2i", 0.0399, 0.6269, 0.4922], ["H", "2i", 0.1235, 0.772, 0.5341], ["H", "2i", 0.1413, 0.8618, 0.9961], ["H", "2i", 0.1098, 0.0826, 0.7105], ["H", "2i", 0.1825, 0.4353, 0.8344], ["H", "2i", 0.239, 0.1161, 0.1632], ["H", "2i", 0.2615, 0.5584, 0.5622], ["H", "2i", 0.2536, 0.1179, 0.8771], ["H", "2i", 0.2781, 0.1361, 0.5008], ["H", "2i", 0.3567, 0.4616, 0.3076], ["H", "2i", 0.3368, 0.5045, 0.9174], ["H", "2i", 0.3699, 0.6497, 0.9795], ["H", "2i", 0.4538, 0.1935, 0.2607], ["H", "2i", 0.4212, 0.7734, 0.5422], ["O", "2i", 0.2563, 0.8891, 0.1018], ["O", "2i", 0.2459, 0.7278, 0.3734], ["O", "2i", 0.515, 0.7055, 0.0747], ["N", "2i", 0.057, 0.8421, 0.9414], ["N", "2i", 0.2874, 0.6159, 0.933]], "relaxed_in": "r²SCAN+rVV10", "starting_structure": "a measured one from the Crystallography Open Database"}, "values": {"mean_charges_e": {"C": 0.24, "H": 0.18, "O": -1.24, "N": -1.36}, "charges_of_unlike_sites_e": {"C1": -0.03, "C2": -0.05, "C3": -0.02, "C4": 1.29, "C5": 0.46, "C6": -0.04, "C7": -0.04, "C8": -0.04, "C9": -0.03, "C10": -0.04, "C11": -0.04, "C12": 1.76, "C13": 0.52, "C14": -0.04, "C15": -0.03, "H1": 0.08, "H2": 0.51, "H3": 0.05, "H4": 0.03, "H5": 0.53, "H6": 0.06, "H7": 0.09, "H8": 0.09, "H9": 0.04, "H10": 0.07, "H11": 0.05, "H12": 0.06, "H13": 0.52, "H14": 0.51, "H15": 0.06, "H16": 0.05, "O1": -1.28, "O2": -1.16, "O3": -1.28}, "mean_basin_volumes_Å3": {"C": 10.1, "H": 5.4, "O": 15.6, "N": 15.8}}, "ground_state": {"method": "r²SCAN+rVV10", "program": "our DFT code", "energy_above_hull_meV_per_atom": 163, "magnetic_order": "none"}, "notes_on_the_results": {"notes": ["The basins leave out 3% of the cell, where the density is under 0.001 electrons per bohr³.", "The remaining notes are on the crystal's structure and ground state.", "Its volume ends 9% smaller than in the measured structure from which it began. The calculation leaves out thermal and zero-point expansion."]}, "run_times": {"this_property": ["Our DFT code, r²SCAN+rVV10 single point with Bader charges (72 atoms, 72 k-points): 63 s on 16 vCPUs (Intel Xeon)."]}}